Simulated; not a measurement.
{"guest": "Pt", "face": "NiSi₂(111)", "about": "Pt in place of Si, from the face inwards. That bears on whether it gathers at the face of a growing film of NiSi2, or is buried in it. The face was cut from the crystal with a = 5.44 Å, with Si outermost.", "method": "Plane-wave PAW DFT in VASP 6.6.1, with its usual datasets at 450 eV. rev-vdW-DF2 made the structures, from the proposals of the learned potential PET-MAD. RPBE, BEEF-vdW and r²SCAN+rVV10 are single points on those, with all lengths scaled to each one's own lattice. The face is an ideal one, in a small cell with no other defect, and energies are electronic unless they say otherwise. The slab is Ni16Si32, 10.9 Å thick with its lowest 16 atoms held, in a cell of 0.51 nm² by 24.5 Å. Its k-mesh is 3×3 for structures and 5×5 for energies, which are extrapolated from a Gaussian smearing of 0.2 eV, and have a dipole correction. The slab's runs have no spin, and each state was tested for a magnet from one start in rev-vdW-DF2. Against rev-vdW-DF2's, lengths are +0.8% in RPBE, +0.3% in BEEF-vdW, -1.0% in r²SCAN+rVV10. The guest is counted from solid Pt, and the atom that it replaces from solid Si, which needn't be in equilibrium with this compound.", "search": "One Si atom was replaced in each of 4 of its planes. At each site, PET-MAD relaxed 32 starts up to 1.5 Å off the site, and DFT the lowest one or two that stayed within 2.4 Å of it and left the other atoms on theirs. Any structure in which whole planes of the film had slid was set aside, even if lower, since these values are for the unfaulted film. The guest may be lower between the atoms, on top of the face, or where a neighbour has filled the site, none of which is sought here, and nor is any barrier.", "known_errors": ["Our check against measurements, mostly quoted ones, had only lone atoms in pure metals, with no halogen and only two on a lattice site. It added the interstitials' zero-point energies. For the deepest H's energy against the enthalpy of solution in the bulk, in 14 cases (H), rev-vdW-DF2 was off by a mean 0.11 eV (24% of their mean size), and by 21% in the changes between them, which met our mark. The first figure is 42% in RPBE, 52% in BEEF-vdW and 23% in r²SCAN+rVV10. For the face's state against the deepest, beside the enthalpy of segregation, in 15 cases (C, S, Si and H), rev-vdW-DF2 was off by a mean 0.29 eV (23% of their mean size), and by 56% in the changes between them, which missed our mark. The first figure is 25% in RPBE, 25% in BEEF-vdW and 30% in r²SCAN+rVV10. Those on a lattice site were off by 0.70 eV (50%) and 0.75 eV (79%), against measurements that we had marked beforehand as weak.", "In random samples, the differences between a case's states and tops moved by a mean 0.01 eV (1% of their mean size) and at most 0.10 eV, in 174 cases, with two more k-points each way in rev-vdW-DF2. Lone atoms' formation energies then moved by a mean 0.01 eV (1% of their mean size) and at most 0.14 eV, in 171 cases. The Bader charges' grid wasn't tested.", "Our DFT code, a second code with its own datasets, differed on the energies between states and tops by a mean 0.02 eV (1% of their mean size) and at most 0.14 eV, in 122 cases, and in r²SCAN+rVV10 by a mean 0.02 eV (1% of their mean size) and at most 0.15 eV, in 122 cases. It didn't repeat the formation energies.", "On lattice sites, a larger slab moved those differences in rev-vdW-DF2 by a mean 0.11 eV (13% of their mean size) and at most 0.53 eV, in 18 cases, and the formation energies by a mean 0.09 eV (5% of their mean size) and at most 0.59 eV, in 20 cases.", "Between the atoms, a larger slab moved those differences in rev-vdW-DF2 by a mean 0.08 eV (4% of their mean size) and at most 0.37 eV, in 9 cases, and the formation energies by a mean 0.05 eV (4% of their mean size) and at most 0.20 eV, in 9 cases.", "With three times the starts, on the same potential, 1 of 119 states and 1 of 15 tops were new or over 0.05 eV lower."], "sites": [{"site_under_the_outermost_atoms_Å": 0.0, "the_guest_lies": "in the site", "formation_energy_eV": {"rev-vdW-DF2": 0.66, "RPBE": 0.45, "BEEF-vdW": 0.51, "r²SCAN+rVV10": 0.77, "range": "0.32 eV, 54% of their mean size", "signs": "agree"}, "energy_over_that_at_4.6_Å_eV": {"rev-vdW-DF2": 1.3, "RPBE": 1.09, "BEEF-vdW": 1.12, "r²SCAN+rVV10": 1.32, "range": "0.23 eV, 19% of their mean size", "signs": "agree"}, "in_rev-vdW-DF2": {"move_off_the_site_Å": 0.17, "height_over_the_clean_face's_outermost_atoms_Å": -0.17, "nearest_neighbours_Å": {"Si": [2.47, 2.47, 2.47], "Ni": [2.48, 2.48, 2.48]}, "bader_charge_e": -0.81, "largest_move_of_a_film_atom_Å": 0.19, "it_and_its_neighbours_Å": "Pt 0.00 0.00 -0.17; Si 1.89 -1.09 -1.33; Si -1.89 -1.09 -1.33; Si 0.00 2.18 -1.33; Ni -2.08 1.20 -0.76; Ni 0.00 -2.41 -0.76; Ni 2.08 1.20 -0.76"}}, {"site_under_the_outermost_atoms_Å": 1.4, "the_guest_lies": "in the site", "formation_energy_eV": {"rev-vdW-DF2": -0.33, "RPBE": -0.38, "BEEF-vdW": -0.32, "r²SCAN+rVV10": -0.19, "range": "0.19 eV, 62% of their mean size", "signs": "agree"}, "energy_over_that_at_4.6_Å_eV": {"rev-vdW-DF2": 0.31, "RPBE": 0.27, "BEEF-vdW": 0.29, "r²SCAN+rVV10": 0.36, "range": "0.09 eV, 29% of their mean size", "signs": "agree"}, "in_rev-vdW-DF2": {"move_off_the_site_Å": 0.13, "height_over_the_clean_face's_outermost_atoms_Å": -1.57, "nearest_neighbours_Å": {"Si": [2.49, 2.49, 2.49, 2.67, 2.67, 2.67], "Ni": [2.53, 2.59, 2.59, 2.59]}, "bader_charge_e": -0.99, "largest_move_of_a_film_atom_Å": 0.31, "it_and_its_neighbours_Å": "Pt 0.00 0.00 -1.57; Si 0.00 2.13 -2.87; Si -1.84 -1.06 -2.87; Si 1.84 -1.06 -2.87; Ni 0.00 0.00 -4.10; Ni 2.03 -1.17 -0.47; Ni -2.03 -1.17 -0.47; Ni 0.00 2.35 -0.47; Si -1.88 1.09 -0.02; Si 1.89 1.09 -0.02; Si 0.00 -2.18 -0.02"}}, {"site_under_the_outermost_atoms_Å": 3.0, "the_guest_lies": "in the site", "formation_energy_eV": {"rev-vdW-DF2": -0.42, "RPBE": -0.43, "BEEF-vdW": -0.41, "r²SCAN+rVV10": -0.35, "range": "0.08 eV, 20% of their mean size", "signs": "agree"}, "energy_over_that_at_4.6_Å_eV": {"rev-vdW-DF2": 0.23, "RPBE": 0.22, "BEEF-vdW": 0.2, "r²SCAN+rVV10": 0.2, "range": "0.03 eV, 14% of their mean size", "signs": "agree"}, "in_rev-vdW-DF2": {"move_off_the_site_Å": 0.13, "height_over_the_clean_face's_outermost_atoms_Å": -2.91, "nearest_neighbours_Å": {"Si": [2.54, 2.54, 2.55, 2.68, 2.68, 2.68], "Ni": [2.57, 2.57, 2.57, 2.63]}, "bader_charge_e": -0.88, "largest_move_of_a_film_atom_Å": 0.44, "it_and_its_neighbours_Å": "Pt 0.00 0.00 -2.91; Si 0.00 -2.12 -1.50; Si -1.84 1.06 -1.50; Si 1.84 1.06 -1.50; Ni 2.05 1.18 -3.91; Ni 0.00 -2.36 -3.91; Ni -2.05 1.18 -3.91; Ni 0.00 0.00 -0.28; Si 0.00 2.14 -4.52; Si -1.86 -1.07 -4.52; Si 1.86 -1.07 -4.52"}}, {"site_under_the_outermost_atoms_Å": 4.6, "the_guest_lies": "in the site", "formation_energy_eV": {"rev-vdW-DF2": -0.64, "RPBE": -0.65, "BEEF-vdW": -0.61, "r²SCAN+rVV10": -0.55, "range": "0.10 eV, 16% of their mean size", "signs": "agree"}, "in_rev-vdW-DF2": {"move_off_the_site_Å": 0.0, "height_over_the_clean_face's_outermost_atoms_Å": -4.62, "nearest_neighbours_Å": {"Ni": [2.53, 2.58, 2.58, 2.58], "Si": [2.57, 2.57, 2.57, 2.63, 2.63, 2.63]}, "bader_charge_e": -0.9, "largest_move_of_a_film_atom_Å": 0.26, "it_and_its_neighbours_Å": "Pt 0.00 0.00 -4.62; Ni 0.00 0.00 -7.14; Si 1.85 -1.07 -6.04; Si 0.00 2.14 -6.04; Si -1.86 -1.07 -6.04; Ni 0.00 2.40 -3.67; Ni -2.08 -1.20 -3.67; Ni 2.08 -1.20 -3.67; Si 1.85 1.07 -3.09; Si -1.85 1.07 -3.09; Si 0.00 -2.14 -3.09"}}], "run_times": ["rev-vdW-DF2 single points on a crystal at several volumes in VASP, 3 runs (1 to 3 atoms): 353 to 471 s each on 16 vCPUs (AMD EPYC, Intel Xeon).", "RPBE single points on a crystal at several volumes in VASP, 3 runs (1 to 3 atoms): 21 to 51 s each on 16 vCPUs (AMD EPYC).", "BEEF-vdW single points on a crystal at several volumes in VASP, 3 runs (1 to 3 atoms): 395 to 467 s each on 16 vCPUs (AMD EPYC).", "r²SCAN+rVV10 single points on a crystal at several volumes in VASP, 3 runs (1 to 3 atoms): 132 to 367 s each on 16 vCPUs (AMD EPYC).", "a search with the learned potential PET-MAD, 5 runs (48 atoms): 31 to 61 s each on 16 vCPUs (AMD EPYC).", "rev-vdW-DF2 relaxation of a slab in VASP, with the learned potential PET-MAD choosing the steps, 6 runs (48 atoms): 235 to 387 s each on 16 vCPUs (AMD EPYC, Intel Xeon).", "rev-vdW-DF2 single point on a slab in VASP, with Bader's charges by critic2, 5 runs (48 atoms): 316 to 396 s each on 16 vCPUs (AMD EPYC, Intel Xeon).", "RPBE, BEEF-vdW and r²SCAN+rVV10 single points on a slab in VASP, 5 runs (48 atoms): 1,618 to 2,183 s each on 16 vCPUs (AMD EPYC, Intel Xeon).", "rev-vdW-DF2 test for spin in VASP, 5 runs (48 atoms): 600 to 821 s each on 16 vCPUs (AMD EPYC, Intel Xeon)."]}